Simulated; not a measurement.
{"formula": "SrGe4O9", "space_group": "P321", "property": "orbital make-up of the electronic states", "method": {"name": "r²SCAN, with Löwdin's projections of the states", "program": "our DFT code", "known_error": "In our tests on 61 crystals, our DFT code and VASP agreed within 0.05 eV on a centre and 1 point on a share nine times in ten, but another choice of orbitals often changes a share by 10 to 60% of itself, and typically moves a centre by 0.1 eV, or by 0.3 for an early metal's d and 0.7 for a metal's p."}, "notes": ["Our DFT code projects the states on free atoms' orbitals, made orthogonal by Löwdin's method, and our own script averages over energy, so counts and shares are approximate.", "A shell's centre is the mean energy of the middle 80% of its filled states, over all its element's atoms, and its marks are the means around their 10% and 90% points. Its count includes its share of the bonds, so a formally empty shell has one too.", "What a shell has below the lowest energy that is counted, as in the 2s bands of N, O and F, is left out, so its count can be short.", "Energies are from the valence-band top, and states are counted down to −12 eV, or −17 for Ge 4s. A shell may have gaps between its marks, so its centre is a mean and needn't be a level. Weight in a distant band can pull a mark far out, and the centre too.", "The shares of the highest filled and the lowest empty state are means over any states that are degenerate with them. Those within 0.3 eV can differ, since a flatter band nearby can outweigh that state.", "The empty d shell of Sr is projected on for the shares, and not for the counts.", "The d shell of Sr is wide enough to take in part of the neighbours' states, so its weight in the filled states can be too high.", "The remaining notes are on the crystal's structure and ground state.", "The gap in r²SCAN is typically 20 to 30% too narrow, by our tests."], "caution": "Some of these results are doubtful; see the notes after them.", "values": {"filled_shells": {"Ge 4s": {"electrons_per_atom": 0.6, "centre_eV": -7.11, "lower_mark_eV": -8.5, "upper_mark_eV": -4.5}, "Ge 4p": {"electrons_per_atom": 1.0, "centre_eV": -3.95, "lower_mark_eV": -6.0, "upper_mark_eV": -2.0}, "O 2p": {"electrons_per_atom": 5.0, "centre_eV": -2.15, "lower_mark_eV": -5.8, "upper_mark_eV": -0.3}}, "shares_within_0.3_eV_of_the_valence_band_top_percent": {"O 2p": 97, "Sr 4d": 1, "Ge 4p": 1, "the rest": 1}, "shares_within_0.3_eV_of_the_conduction_band_bottom_percent": {"Ge 4s": 34, "O 2p": 14, "Ge 4p": 1, "Sr 4d": 1, "the rest": 50}, "shares_of_the_highest_filled_state_percent": {"O 2p": 98, "Sr 4d": 1, "the rest": 1}, "shares_of_the_lowest_empty_state_percent": {"Ge 4s": 33, "O 2p": 12, "Sr 4d": 1, "the rest": 54}}, "structure": {"cell": {"a": 11.377, "c": 4.77}, "sites": [["Sr", "3e", 0.3273, 0, 0], ["Ge", "1a", 0, 0, 0], ["Ge", "2d", "1/3", "2/3", 0.1075], ["Ge", "3f", 0.8204, 0, 0.5], ["Ge", "6g", 0.1499, 0.6591, 0.6007], ["O", "3f", 0.5112, 0, 0.5], ["O", "6g", 0.0608, 0.1545, 0.237], ["O", "6g", 0.1102, 0.7851, 0.7056], ["O", "6g", 0.1799, 0.5776, 0.8785], ["O", "6g", 0.2498, 0.5105, 0.3285]], "relaxed_in": "r²SCAN", "starting_structure": "a measured one from the Crystallography Open Database"}, "ground_state": {"method": "r²SCAN", "program": "our DFT code", "energy_above_hull_meV_per_atom": 0, "magnetic_order": "none"}, "notes_on_the_results": {"notes": ["The rest of the states lies in shells that aren't named, such as most elements' outer s, or in no orbital, as between the atoms. At the conduction-band bottom it is so large that the named shells are a poor description. Most metals' empty p shells aren't projected on, so their neighbours' counts and shares take in part of that weight."]}, "run_times": {"this_property": ["Our DFT code, r²SCAN single point with density of states, 2 runs (42 atoms, 54 k-points, 432-point k-mesh for the density of states): 1.7 to 1.8 min each on 16 vCPUs (AMD EPYC).", "Of these, the runs added for the analysis of the shells used 29 vCPU-minutes.", "Of these, the runs added for the analysis of the band edges used 27 vCPU-minutes."]}}